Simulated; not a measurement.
{"material": "amorphous Si₅₅K₃₀Na₁₅ oxide", "nominal_atomic_percent": {"K": 12.9, "Na": 6.45, "O": 56.99, "Si": 23.66}, "how_its_cells_were_made": "The learned potential PET-MAD-S 1.6 cooled 6 melts of about 102 atoms (starting temperature 3600 to 4100 K) at 80 to 90 K/ps, with its pressure corrected to DFT's, to 45% of their starting temperature, and then to 300 K in a few ps. VASP, in r²SCAN+rVV10 without spin, then relaxed each glass's atoms and volume at 0 K. Springs kept the hot anions from pairing. So fast a quench leaves more disorder than a real glass has, and the composition may really crystallise or unmix.", "cell": "Number 3 of 6. One cell's values scatter about the glass's.", "atoms_in_the_cell": {"K": 14, "Na": 6, "O": 58, "Si": 24}, "structure": {"method": "A learned potential's quench, last relaxed in r²SCAN+rVV10 by our DFT code.", "cubic_cell_side_angstrom": 11.847, "positions_angstrom": {"K": [[7.1, 7.06, 7.92], [1.85, 8.84, 9.77], [10.12, 11.05, 7.22], [11.46, 11.3, 11.48], [1.91, 0.23, 8.31], [5.53, 1.31, 2.38], [1.02, 7.76, 1.23], [11.26, 5.52, 4.84], [6.87, 5.79, 1.86], [7.68, 1.56, 8.88], [1.64, 3.76, 2.57], [11.74, 1.34, 5.32], [7.14, 11.6, 5.61], [4.62, 3.36, 10.84]], "Na": [[10.19, 7.74, 10.02], [1.89, 0.08, 2.14], [6.96, 8.57, 11.7], [10.78, 5.01, 10.69], [7.18, 5.26, 10.29], [10.72, 1.35, 2.08]], "O": [[2.58, 9.86, 1.82], [8.21, 8.7, 9.68], [0.67, 1.96, 0.89], [4.06, 3.28, 6.93], [11.49, 9.82, 5.06], [5.8, 6.67, 11.43], [8.43, 2.64, 2.12], [5.01, 10.48, 0.57], [0.46, 2.65, 7.91], [1.68, 4.35, 6.36], [0.64, 6.51, 10.61], [1.77, 4.74, 8.97], [6.68, 0.53, 11.79], [5.65, 5.28, 6.21], [9.39, 6.87, 1.29], [4.82, 8.48, 2.2], [2.25, 1.89, 10.51], [0.68, 9.7, 7.48], [9.34, 10.62, 3.76], [2.39, 9.39, 5.36], [2.4, 2.15, 5.01], [10.59, 8.89, 0.07], [8.96, 1.84, 11.56], [5.14, 6.4, 3.78], [3.48, 1.1, 0.86], [1.72, 4.21, 11.59], [4.45, 0.43, 10.39], [3.66, 8.33, 11.74], [9.85, 3.12, 8.77], [8.89, 11.67, 1.35], [6.64, 2.84, 6.71], [10.79, 8.75, 2.72], [2.7, 7.33, 3.51], [6.85, 11.1, 3.06], [11.29, 5.01, 7.6], [7.09, 3.76, 0.07], [8.65, 11.24, 10.53], [3.65, 6.98, 5.86], [8.86, 4.36, 6.7], [7.9, 3.26, 4.53], [6.25, 10.32, 10.18], [9.66, 4.34, 0.59], [11.61, 5.56, 2.11], [9.18, 5.69, 9.06], [10.53, 2.9, 3.78], [8.37, 9.19, 1.72], [3.6, 4.53, 4.68], [11.07, 0.64, 9.07], [2.14, 11.15, 10.94], [8.97, 1.62, 6.4], [11.68, 2.93, 10.43], [7.74, 10.83, 8.03], [0.96, 7.54, 5.64], [3.88, 6.19, 1.41], [9.13, 5.01, 3.05], [3.32, 6.0, 10.64], [11.72, 11.36, 2.9], [5.85, 4.36, 8.72]], "Si": [[4.25, 6.8, 11.71], [1.79, 5.43, 10.47], [5.54, 11.37, 11.17], [10.92, 10.18, 3.54], [9.74, 4.6, 8.05], [8.18, 2.95, 6.11], [8.3, 0.35, 11.78], [9.83, 8.47, 1.38], [0.83, 9.22, 6.0], [2.48, 7.79, 5.07], [7.77, 10.21, 9.48], [1.12, 2.68, 11.41], [5.54, 3.94, 7.24], [9.08, 3.39, 3.43], [0.87, 4.22, 7.74], [3.9, 9.43, 1.14], [11.18, 2.19, 9.06], [4.12, 7.13, 2.72], [4.52, 5.77, 5.17], [3.0, 0.59, 11.28], [8.23, 10.65, 2.52], [10.09, 5.46, 1.78], [2.92, 3.42, 5.74], [8.46, 3.18, 0.57]]}}, "density": {"method": "The volume that VASP's r²SCAN+rVV10 gave after the learned potential's quench.", "known_error": "It was 4% from the measured density (root mean square) in 45 oxide glasses and dense films.", "g_per_cm3": 2.28}, "thermal_conductivity": {"method": "Calculated by the harmonic theory of Allen and Feldman, in r²SCAN+rVV10 without spin, by our plane-wave PAW DFT code. That relaxed the cell's atoms again at its volume, to 0.003 eV/Å, and found its force constants by perturbation theory, at 500 eV and Γ. They were interpolated to 4×4×4 wavevectors, with the long-ranged forces of the Born charges. A mode's diffusivity sums its couplings to the others by the heat flux, and we gave that sum's delta function a Gaussian's standard deviation of 1.1 meV, which is four spacings of the lower half of the modes. The modes have Bose–Einstein statistics, and the structure is frozen at every temperature. Anharmonicity, the long free paths of sound waves, any electrons' heat and a film's interfaces are left out.", "known_error": "It usually reads low, and it failed its check on films. For about 55 bulk oxide glasses at room temperature, it gave a median 0.8 of the measured value, and 0.65 to 1.1 for eight in ten. About a quarter of those were measured as diffusivities, which we multiplied by our own heat capacities. For 19 oxide and nitride films the median was 0.8 too, but that range was 0.5 to 1.6, and it predicted the changes between one laboratory's films no better than assuming none. In–Zn and In–Ga–Zn oxides read 0.45 to 0.75, and no oxide of Hf or Zr could be checked. Other temperatures are nearly unchecked, and the cold values can be much lower still, as Si₃N₄'s was at 100 K.", "cautions": ["Some of these results are doubtful; see the notes after them."], "at_300_k_w_per_m_k": 0.577, "along_x_y_and_z_at_300_k_w_per_m_k": [0.632, 0.569, 0.531], "by_temperature_w_per_m_k": {"100 K": 0.358, "150 K": 0.447, "200 K": 0.505, "250 K": 0.546, "300 K": 0.577, "400 K": 0.621, "500 K": 0.648, "600 K": 0.666}, "notes_on_the_results": {"cautions": ["In this cell, some interpolated modes away from Γ are imaginary, and are left out."]}}, "dielectric_response": {"method": "Perturbation theory in r²SCAN+rVV10 by our DFT code, on a shifted 2×2×2 mesh, with the ions' part from the harmonic modes at Γ. One soft mode can dominate that part in a cell.", "known_error": "These weren't themselves checked against measurements. In 356 oxide cells both constants were a median 2% above those of a method in VASP, whose static constant erred by about 25% against measured oxides. That one was 1.6 to 1.8 times too high for five of nine films with much La or Zr, and only 0.4 to 0.6 of the four highest measured constants, those of Nb₂O₅, SrTa₂O₆, LaLuO₃ and a bismuth borate.", "electronic_dielectric_constant": 2.18, "static_dielectric_constant": 5.93, "mean_born_charges_e": {"K": 1.15, "Na": 1.04, "O": -1.58, "Si": 2.88}}, "run_times": ["r²SCAN+rVV10 relaxation, perturbation theory with a field and Allen–Feldman sums in our DFT code (102 atoms): 532 s on 16 vCPUs (AMD EPYC)."]}